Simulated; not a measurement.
{"formula": "C11H10ClNO2S", "space_group": "P-1", "property": "refractive index and optical absorption", "method": {"name": "r²SCAN+rVV10 by independent particles, moved to HSE06's gap, without excitons, local fields, phonons or spin–orbit coupling", "program": "dft", "known_error": "In our tests on three crystals of molecules or rare-gas atoms the refractive index was 6 to 9% too high, partly because their relaxed cells are denser than the measured ones."}, "notes": ["Local fields, which are strong in a molecule or a molecular ion, would lower the index most along its bonds, and can halve the birefringence, though they hardly changed a carbonate's.", "The onsets rest on HSE06's gap, which is too narrow in such crystals, and leave out excitons, which lower a real edge and so take back much of that error, or reverse it. In our two tests, that gap lay 0.3 and 0.4 eV above the measured edge of absorption.", "Coordinates of k are in the reciprocal axes of the conventional cell.", "The remaining notes are on the crystal's structure and ground state.", "In a crystal of molecules, the gap in r²SCAN+rVV10 was typically 35 to 45% narrower than by G₀W₀ in our tests."], "values": {"refractive_index_at_long_wavelengths": 1.75, "electronic_permittivity": 3.07, "refractive_index_at_589_nm": 1.79, "refractive_index_at_589_nm_by_polarisation": {"at 34° from b": 1.59, "at 28° from c": 1.82, "at 38° from a": 1.95}, "birefringence_at_long_wavelengths": 0.324, "birefringence_at_589_nm": 0.357, "abbe_number": 27, "onset_of_direct_absorption_at_1_per_μm_eV": 4.66, "onset_above_band_gap_eV": 0.01, "onset_of_direct_absorption_at_10_per_μm_eV": 4.85, "direct_absorption_at_589_nm_per_μm": 0, "efficiency_of_an_ideal_solar_cell_0.5_μm_thick_by_direct_absorption_percent": 0.0}, "structure": {"cell": {"a": 5.41, "b": 8.121, "c": 13.042, "alpha": 81.32, "beta": 83.46, "gamma": 80.12}, "sites": [["C", "2i", 0.0236, 0.2673, 0.168], ["C", "2i", 0.0057, 0.7417, 0.942], ["C", "2i", 0.044, 0.777, 0.1479], ["C", "2i", 0.178, 0.1553, 0.898], ["C", "2i", 0.1978, 0.1743, 0.0004], ["C", "2i", 0.1884, 0.0898, 0.5906], ["C", "2i", 0.188, 0.5233, 0.6342], ["C", "2i", 0.1935, 0.6931, 0.6671], ["C", "2i", 0.2285, 0.6744, 0.9879], ["C", "2i", 0.2455, 0.6903, 0.0913], ["C", "2i", 0.4213, 0.7687, 0.6167], ["H", "2i", 0.0208, 0.7746, 0.6439], ["H", "2i", 0.0613, 0.7935, 0.2277], ["H", "2i", 0.0368, 0.4636, 0.6788], ["H", "2i", 0.1661, 0.5382, 0.5513], ["H", "2i", 0.3341, 0.0872, 0.8539], ["H", "2i", 0.3685, 0.1232, 0.0377], ["H", "2i", 0.3872, 0.6127, 0.9421], ["H", "2i", 0.4172, 0.6378, 0.1278], ["H", "2i", 0.4289, 0.7758, 0.5323], ["H", "2i", 0.4058, 0.3049, 0.3552], ["O", "2i", 0.2223, 0.228, 0.2072], ["O", "2i", 0.1967, 0.6797, 0.7781], ["N", "2i", 0.0217, 0.1785, 0.5522], ["S", "2i", 0.4323, 0.9763, 0.6508], ["Cl", "2i", 0.4773, 0.3803, 0.6546]], "relaxed_in": "r²SCAN+rVV10", "starting_structure": "a measured one from the Crystallography Open Database"}, "ground_state": {"method": "r²SCAN+rVV10", "program": "dft", "energy_above_hull_meV_per_atom": 278, "magnetic_order": "none"}, "notes_on_the_results": {"notes": ["Every transition is moved up by 0.76 eV, which makes the least direct gap 4.66 eV, as in HSE06. That is also its band gap, to within 0.02 eV.", "The transition across r²SCAN+rVV10's least direct gap, at the zone-boundary point k = (0.5, 0.5, 0), is weak: its Kane energy 2|p|²/m is 0.76 eV, as a mean over polarisations. The first transition at that point whose mean Kane energy is 1 eV or more lies 0.20 eV higher.", "Some polarisation reaches 1 per μm at 4.66 eV, and at 4.87 eV all of them do, a spread of 0.21 eV. The first polarisation lies at 33° from a and the last at 28° from b, 89° apart.", "Up to 12 eV, the mean ε₂, smoothed by 0.1 eV, has peaks of 2.9 at 5.1 eV, 3.8 at 6.3 eV, 3.1 at 7.5 eV and 2.8 at 10.9 eV.", "The remaining notes are on the crystal's structure and ground state.", "Its volume ends 8% smaller than in the measured structure from which it began. The calculation leaves out thermal and zero-point expansion."]}, "run_times": {"this_property": ["HSE06 single point with band energies (52 atoms, 16 k-points, bands at 5 k-points): 24 s on 32 vCPUs (Intel Xeon).", "r²SCAN+rVV10 single point with independent-particle optics (52 atoms, 36 k-points, 215 bands, k·p interpolation between the k-points): 51 s on 16 vCPUs (Intel Xeon).", "r²SCAN+rVV10 single point with independent-particle optics (52 atoms, 36 k-points, 1 k-point for the optics, 81 empty bands): 31 s on 16 vCPUs (Intel Xeon).", "Together these used 35 vCPU-minutes."]}}